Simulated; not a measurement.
{"formula": "TiNi2Pd6", "space_group": "C2/m", "property": "orbital make-up of the electronic states", "method": {"name": "r²SCAN, with Löwdin's projections of the states", "program": "our DFT code", "known_error": "In our tests on 61 crystals, our DFT code and VASP agreed within 0.05 eV on a centre and 1 point on a share nine times in ten, but another choice of orbitals often changes a share by 10 to 60% of itself, and typically moves a centre by 0.1 eV, or by 0.3 for an early metal's d and 0.7 for a metal's p."}, "notes": ["Our DFT code projects the states on free atoms' orbitals, made orthogonal by Löwdin's method, and our own script averages over energy, so counts and shares are approximate.", "A shell's centre is the mean energy of the middle 80% of its filled states, over all its element's atoms, and its marks are the means around their 10% and 90% points. Its count includes its share of the bonds, so a formally empty shell has one too.", "Energies are from the Fermi level, and states are counted down to −12 eV, or −17 for Ti 3d. A shell may have gaps between its marks, so its centre is a mean and needn't be a level. Weight in a distant band can pull a mark far out, and the centre too.", "Densities of states are of both spins, and are converged to about 5%, except beside narrow peaks and in dips. Those at the Fermi level are averaged over about 0.1 eV, so beside a steep edge they take in its tail.", "The rest of the states lies in shells that aren't named, such as most elements' outer s, or in no orbital, as between the atoms. Most metals' empty p shells aren't projected on, so their neighbours' counts and shares take in part of that weight.", "The remaining notes are on the crystal's structure and ground state.", "r²SCAN can give a metal moments that are too large, or that the real one lacks, and can choose the wrong order."], "caution": "The crystal's structure or ground state is in some doubt; see the notes after the results.", "structure": {"cell": {"a": 8.444, "b": 3.888, "c": 8.016, "beta": 106.43}, "sites": [["Ti", "2a", 0, 0, 0], ["Ni", "4i", 0.332, 0, 0.774], ["Pd", "4i", 0.0024, 0, 0.3199], ["Pd", "4i", 0.3335, 0, 0.4443], ["Pd", "4i", 0.3349, 0, 0.1057]], "relaxed_in": "r²SCAN", "starting_structure": "a calculated one from the Alexandria database"}, "values": {"filled_shells": {"Ti 3d": {"electrons_per_atom": 2.7, "centre_eV": -2.75, "lower_mark_eV": -5.0, "upper_mark_eV": -0.6}, "Ni 3d": {"electrons_per_atom": 8.8, "centre_eV": -1.77, "lower_mark_eV": -3.8, "upper_mark_eV": -0.5}, "Pd 4d": {"electrons_per_atom": 9.3, "centre_eV": -3.14, "lower_mark_eV": -5.0, "upper_mark_eV": -1.0}}, "states_at_the_fermi_level_per_eV_per_atom": 0.8, "mean_states_per_eV_per_atom_in_ranges_from_the_fermi_level": {"−1.5 to 0 eV": 1.45, "−0.3 to 0 eV": 0.76, "0 to 0.3 eV": 0.8, "0 to 1.5 eV": 0.71}, "shares_at_the_fermi_level_percent": {"Ni 3d": 42, "Pd 4d": 40, "Ti 3d": 7, "the rest": 11}, "states_at_the_fermi_level_per_eV_per_atom_of_its_element": {"Ti 3d": 0.53, "Ni 3d": 1.51, "Pd 4d": 0.48}}, "ground_state": {"method": "r²SCAN", "program": "our DFT code", "energy_above_hull_meV_per_atom": 83, "magnetic_order": "ferromagnetic", "kind_of_order_is_decided_in_this_method": false}, "notes_on_the_results": {"notes": ["Within 1.5 eV of the Fermi level the density of states, per eV and atom and averaged over about 0.1 eV, is highest (1.92) at −1.10 eV. Within 1.5 eV of the Fermi level it is lowest (0.56) at +0.95 eV.", "The remaining notes are on the crystal's structure and ground state.", "The magnetic order is undecided, since the lowest states are too close to rank with confidence."]}, "run_times": {"this_property": ["Our DFT code, r²SCAN single point with density of states (9 atoms, 500 k-points, 3,249-point k-mesh for the density of states, spin-polarised): 96 s on 16 vCPUs (AMD EPYC)."]}}